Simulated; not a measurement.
{"formula": "Ag5Rh2F12", "space_group": "C2/m", "property": "orbital make-up of the electronic states", "method": {"name": "r²SCAN, with Löwdin's projections of the states", "program": "our DFT code", "known_error": "In our tests on 61 crystals, our DFT code and VASP agreed within 0.05 eV on a centre and 1 point on a share nine times in ten, but another choice of orbitals often changes a share by 10 to 60% of itself, and typically moves a centre by 0.1 eV, or by 0.3 for an early metal's d and 0.7 for a metal's p."}, "notes": ["Our DFT code projects the states on free atoms' orbitals, made orthogonal by Löwdin's method, and our own script averages over energy, so counts and shares are approximate.", "A shell's centre is the mean energy of the middle 80% of its filled states, over all its element's atoms, and its marks are the means around their 10% and 90% points. Its count includes its share of the bonds, so a formally empty shell has one too.", "What a shell has below the lowest energy that is counted, as in the 2s bands of N, O and F, is left out, so its count can be short.", "Energies are from the valence-band top, and states are counted down to −12 eV. A shell may have gaps between its marks, so its centre is a mean and needn't be a level. Weight in a distant band can pull a mark far out, and the centre too.", "The shares of the highest filled and the lowest empty state are means over any states that are degenerate with them. Those within 0.3 eV can differ, since a flatter band nearby can outweigh that state.", "The rest of the states lies in shells that aren't named, such as most elements' outer s, or in no orbital, as between the atoms. Most metals' empty p shells aren't projected on, so their neighbours' counts and shares take in part of that weight.", "The remaining notes are on the crystal's structure and ground state.", "r²SCAN can choose the wrong magnetic order, or give one to a crystal that really has none."], "caution": "The crystal's structure or ground state is in some doubt; see the notes after the results.", "values": {"filled_shells": {"Ag 4d": {"electrons_per_atom": 9.8, "centre_eV": -1.33, "lower_mark_eV": -3.6, "upper_mark_eV": -0.4}, "Rh 4d": {"electrons_per_atom": 7.1, "centre_eV": -2.59, "lower_mark_eV": -7.2, "upper_mark_eV": -0.6}, "F 2p": {"electrons_per_atom": 5.6, "centre_eV": -4.63, "lower_mark_eV": -6.9, "upper_mark_eV": -1.9}}, "shares_within_0.3_eV_of_the_valence_band_top_percent": {"Ag 4d": 64, "F 2p": 27, "Rh 4d": 8, "the rest": 1}, "shares_within_0.3_eV_of_the_conduction_band_bottom_percent": {"Ag 4d": 61, "F 2p": 36, "the rest": 3}, "shares_of_the_highest_filled_state_percent": {"Ag 4d": 61, "F 2p": 35, "Rh 4d": 3, "the rest": 1}, "shares_of_the_lowest_empty_state_percent": {"Ag 4d": 61, "F 2p": 35, "the rest": 4}}, "structure": {"cell": {"a": 12.935, "b": 6.122, "c": 7.37, "beta": 108.73}, "sites": [["Ag", "2a", 0, 0, 0], ["Ag", "4i", 0.2867, 0, 0.1021], ["Ag", "4i", 0.3029, 0, 0.6932], ["Rh", "4h", 0, 0.2516, 0.5], ["F", "4i", -0.0044, 0, 0.3258], ["F", "4i", 0.4956, 0, 0.3204], ["F", "8j", 0.1301, 0.2346, 0.0536], ["F", "8j", 0.1604, 0.2613, 0.5807]], "relaxed_in": "r²SCAN", "starting_structure": "a calculated one from the Alexandria database"}, "ground_state": {"method": "r²SCAN", "program": "our DFT code", "energy_above_hull_meV_per_atom": 56, "magnetic_order": "antiferromagnetic"}, "notes_on_the_results": {"notes": ["The remaining notes are on the crystal's structure and ground state.", "Without a U, the gap in r²SCAN of a compound with moments on an open d shell can be several times too narrow."]}, "run_times": {"this_property": ["Our DFT code, r²SCAN single point with density of states (38 atoms, 80 k-points, 336-point k-mesh for the density of states, spin-polarised): 4.0 min on 16 vCPUs (AMD EPYC)."]}}